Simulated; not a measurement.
{"formula": "Ba2ScO3F", "space_group": "I4mm", "property": "point defect", "of": {"defect": "Ba on Sc's site"}, "method": {"name": "HSE06 supercell at one k-point, with the atoms held where r²SCAN left them after a search in PBEsol, and corrected for its size", "program": "VASP 6.6.1, with our DFT code for the band gap and the permittivities, and pydefect 0.10.1 for the correction", "known_error": "This sort of defect wasn't checked systematically, but donors' levels deeper than 0.1 eV were 0.3 eV from measured ones on average, and anion vacancies' 0.5 eV; it binds localised holes less deeply than our study in r²SCAN, by up to 2 eV in the widest gaps."}, "notes": ["Charges from +1 to −1 were calculated, in a supercell of 63 atoms whose images lie 11.1 Å apart. There, at one mean-value k-point, away from Γ, VASP relaxed ten defect structures with PBEsol, and then, with r²SCAN, the best at each charge that the defect held. A relaxation stops, often at its first step in the second functional, once it is predicted to gain under 4 meV more in the first or 8 meV in the second, and that gain is counted. One that runs out of steps may have up to 50 meV left. The size correction (after Kumagai and Oba) uses a static permittivity of 12 to 21 by axis.", "Only the nearest neighbours are listed, so longer bonds may be left out.", "The remaining notes are on the crystal's structure and ground state.", "The gap in r²SCAN is typically 20 to 30% too narrow, by our tests."], "caution": "Some of these results are doubtful; see the notes after them.", "structure": {"cell": {"a": 4.148, "c": 13.523}, "sites": [["Ba", "2a", 0, 0, 0], ["Ba", "2a", 0, 0, 0.275], ["Sc", "2a", 0, 0, 0.6258], ["O", "2a", 0, 0, 0.4764], ["O", "4b", 0, 0.5, 0.1447], ["F", "2a", 0, 0, 0.8036]], "relaxed_in": "r²SCAN", "starting_structure": "a calculated one from the Materials Project"}, "values": {"host_band_gap_eV": 5.04, "stable_charges": [0, -1], "further_charges_may_be_stable": true, "transition_levels": [{"charges": "0/-1", "above_valence_band_eV": 1.03, "below_conduction_band_eV": 4.01}]}, "ground_state": {"method": "r²SCAN", "program": "our DFT code", "energy_above_hull_meV_per_atom": 0, "magnetic_order": "none"}, "notes_on_the_results": {"notes": ["VASP then ran HSE06 on three of the defect's structures and on the perfect cell, with the atoms held. Those are the states that were stable in r²SCAN or might become so, and the hybrid hasn't tested any other charge. The valence-band top is the perfect cell's highest level, moved by r²SCAN's step from its k-point to the true top, and the gap of 5.0 eV is HSE06's by our DFT code.", "As the Fermi level rises through the gap, the defect's charge goes from 0 to −1. (0/−1) lies 1.03 eV above the valence-band top and 4.01 eV below the conduction-band bottom. No positive state was found to be stable in the gap (but no starting structure put a second hole into the first one's distortion).", "Counting from the valence-band top, the study from r²SCAN's energies, in the same gap, has (0/−1) at 1.35 eV. That study's energy at a charge of 0 isn't plain r²SCAN's, whose self-interaction tends to spread a carrier. The trapped hole's energy is taken from its orbital, as calculated in the same structure without that carrier.", "At a charge of −1, it has 5 O at 2.42 to 2.45 Å and 1 F at 2.81 Å, where Sc had 5 O at 2.02 to 2.09 Å and 1 F at 2.40 Å, and one O atom has moved 0.9 Å away from the defect's site. At a charge of 0, with one unpaired electron and 68% of the atoms' spin on one O, it has 5 O at 2.37 to 2.48 Å and 1 F at 2.83 Å, where Sc had 5 O at 2.02 to 2.09 Å and 1 F at 2.40 Å, and lies 0.3 Å off the site, and 2 O atoms have moved 0.7 Å off their sites.", "With self-interaction taken out, the study in r²SCAN traps a hole 1.35 eV from the valence-band top, at a charge of 0. Methods can differ by half an eV or more on such a carrier, even on one structure.", "HSE06 often makes so wide a gap too narrow, by a few tenths of an eV or, in the widest, by over 2 eV, so levels may lie further from one edge or both than is given, and one just inside the true gap may be missed.", "Another form of this crystal is 4 meV per atom lower, so this one may be unstable to a distortion that this supercell can't hold."]}, "run_times": {"this_property": ["Our DFT code, r²SCAN single point (7 atoms, 72 k-points): 5 s on 4 vCPUs (Intel Xeon).", "Our DFT code, HSE06 single point with band energies (7 atoms, 75 k-points, bands at 2 k-points): 17 s on 16 vCPUs (Intel Xeon).", "Our DFT code, r²SCAN single point with band energies (7 atoms, 147 k-points, bands at 4 k-points): 5 s on 4 vCPUs (Intel Xeon).", "Our DFT code, r²SCAN DFPT Γ-point phonons, permittivity and Born charges with their ground state (7 atoms, 72 k-points, further k-points of its own for the field's response): 31 s on 4 vCPUs (AMD EPYC).", "pydefect, finite-size charge corrections, 16 runs: 1 to 3 s each on 4 vCPUs, summing to 34 s.", "Its runs, timed or not, include those on the perfect crystal, and the semilocal search for the defect's structures."]}}